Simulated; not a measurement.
{"formula": "Na4Ce3NpS8", "space_group": "R-3m", "property": "Mössbauer parameters", "of": {"nucleus": "237Np"}, "method": {"name": "r²SCAN", "program": "dft", "known_error": "In our tests its isomer shifts missed 6 measured ones by 6 mm/s on average, of a range of 92."}, "notes": ["The parameters are for atoms at rest. They are calculated with harder PAW data than usual. Velocities are for the γ ray of 59.54 keV. The coupling is eQVzz, for the ground level's tabulated quadrupole moment Q of +3886 mb (Stone, IAEA, INDC(NDS)-0833, 2021).", "The isomer shift is against NpAl₂, from the density at the nucleus by a straight line that is fitted to the measured shifts of 6 sites. So few sites, of which only one is in a metal, make the known error itself unsure. The one of Np(VI) was missed by 16 mm/s when it was left out of the fit. We haven't compared this nucleus's calculated couplings with measured ones.", "Spin–orbit coupling is left out, which can move the gradients at and beside Ce and Np. In our tests it moved some heavy elements' by next to nothing, and Bi's in Bi₂Se₃ by over half.", "The gradients are those of the magnetic state, whose order, uneven filling of the orbitals or slight distortion can give a site a gradient or an asymmetry that the structure's symmetry forbids.", "The remaining notes are on the crystal's structure and ground state.", "r²SCAN leaves the 4f electron of trivalent Ce at the Fermi level, which can make an insulator a metal. A partly filled 4f shell has several states in r²SCAN, and a calculation can end in one that is up to 0.1 eV per atom above the lowest.", "A partly filled 5f shell has several states in r²SCAN, and a calculation can end in one that is up to 0.1 eV per atom above the lowest, with another gap and another ranking of the magnetic orders.", "The ground state's moments on neptunium are the spins alone, without the orbital moments that spin–orbit coupling brings. The real moments on neptunium, and their order, may be quite different, or they may vanish.", "r²SCAN puts the filled 5f levels of neptunium too high and the empty ones too low, so the real gap may be much wider than r²SCAN's.", "The ground state's two gaps alone don't show whether spin–orbit coupling has inverted the bands.", "With spin–orbit coupling a gap in r²SCAN is usually too narrow, unless the bands are inverted, so it needn't be nearer the real one than the gap without.", "r²SCAN can choose the wrong magnetic order, or give one to a crystal that really has none."], "caution": "The crystal's structure or ground state is in some doubt; see the notes after the results.", "values": {"sites": {"Np": {"isomer_shift_mm_per_s": 22, "quadrupole_coupling_mm_per_s": null}}}, "structure": {"cell": {"a": 8.308, "c": 19.836}, "sites": [["Na", "3a", 0, 0, 0], ["Na", "9e", 0.5, 0, 0], ["Ce", "9d", 0.5, 0, 0.5], ["Np", "3b", 0, 0, 0.5], ["S", "6c", 0, 0, 0.2453], ["S", "18h", 0.165, 0.835, 0.5778]], "relaxed_in": "r²SCAN", "starting_structure": "a calculated one from the Alexandria database"}, "ground_state": {"method": "r²SCAN", "program": "dft", "energy_above_hull_meV_per_atom": 0, "magnetic_order": "ferromagnetic", "kind_of_order_is_decided_in_this_method": false}, "notes_on_the_results": {"notes": ["At Np the calculation gives a quadrupole coupling eQVzz of +26.77 mm/s, from Vzz = +13.7 along c and η = 0, with Vzz in 10²¹ V/m².", "No quadrupole coupling is given as a value, since the f shell may be partly filled, and this calculation can't be relied on for which of its orbitals are filled.", "No hyperfine field is given, since at Np it usually comes mostly from the 5f electrons' orbital moment, which needs spin–orbit coupling.", "The remaining notes are on the crystal's structure and ground state.", "The magnetic order is undecided, since the lowest states are too close to rank with confidence.", "The gap depends on the order: in r²SCAN and on the same k-points, another state, with opposed spins and no net moment, has a gap that is 0.11 eV wider."]}, "run_times": {"this_property": ["r²SCAN single point with electric field gradients (16 atoms, 98 k-points, spin-polarised, 800 eV cutoff): 2.4 min on 16 vCPUs (Intel Xeon)."]}}